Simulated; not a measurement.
{"formula": "NbC", "space_group": "Fm-3m", "property": "the elastic constants, and the bulk, shear and Young's moduli", "method": {"name": "small strains, starting from the crystal as relaxed in rVV10", "program": "VASP 6.6.1", "run_in": "rVV10", "as_run": ["VASP strained the relaxed crystal, in rVV10."], "in_general": "The cell is strained slightly along each independent direction, its atoms are relaxed, and the elastic constants are read from the stresses, in the ground state's own method and magnetic order. The moduli are Hill's means for a dense polycrystal at 0 K. They say how a perfect crystal gives at first, and nothing of when it yields or breaks. Our DFT code, VASP or ABINIT gives the forces and stresses, and our own scripts fit the constants to them. Outside our DFT code they also relax the atoms, and they correct VASP's stress for its cutoff."}, "notes": ["VASP strained the relaxed crystal, in rVV10."], "values": {"bulk_modulus_in_GPa": 287, "shear_modulus_in_GPa": 194, "Young's_modulus_in_GPa": 475}, "structure": {"cell": {"a": 4.518}, "sites": [["Nb", "4a", 0, 0, 0], ["C", "4b", 0.5, 0.5, 0.5]], "relaxed_in": "rVV10", "starting_structure": "a measured one from the Crystallography Open Database"}, "notes_on_the_results": {"notes": ["Elastic constants in GPa (atoms relaxed under strains of about 2%): C₁₁ = 625, C₁₂ = 118, C₄₄ = 162.", "A polycrystal, by Hill's mean: bulk modulus 287 GPa, shear modulus 194 GPa, Young's modulus 475 GPa, Poisson's ratio 0.22."]}, "run_times": {"this_calculation": ["The learned potential PET-OMat, finite-difference Hessian to precondition DFT's relaxation, 2 runs (2 atoms): 1 s each on 4 vCPUs (AMD EPYC).", "VASP, rVV10 relaxation in a fixed cell for the elastic constants, 2 runs (2 atoms, 26×26×26 k-mesh, 1 step): 1.9 min each on 16 vCPUs (AMD EPYC).", "Together these used 61 vCPU-minutes."]}}